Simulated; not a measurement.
{"formula": "LaMn2GeP", "space_group": "I4mm", "property": "relaxed structure and formation energy", "method": {"name": "r²SCAN", "program": "dft", "known_error": "On magnetic metals in our tests, it missed measured formation enthalpies by 0.08 eV per atom and volumes by 2% on average. Its competing phases and elements may have used any of our builds. Put on one zero, their energies agreed within 0.13 meV per atom in nine of ten, but about one magnetic run in fifty ended in another state."}, "notes": ["A learned potential took the relaxation's first steps, and DFT finished it. No distortion of lower symmetry was looked for, except any that an order of spins or orbitals brings, so the crystal may be unstable against one.", "The hull is built from a list of measured and predicted phases of these elements, in the same method. Most of those were relaxed by a learned potential and then loosely by DFT, which in a few left the potential's cell as it was.", "In our tests the cohesive energies of 22 transition metals missed by 0.4 eV per atom on average, and a compound carries its elements' errors in proportion.", "The states at the Fermi level are averaged over about 0.1 eV.", "Our list of phases has no other structure of this formula, so none was compared.", "r²SCAN can give a metal moments that are too large, or that the real one lacks, and can choose the wrong order.", "r²SCAN's large moments on Mn made several metals' volumes over 5% too large in our tests."], "structure": {"cell": {"a": 4.088, "c": 11.198}, "sites": [["La", "2a", 0, 0, 0], ["Mn", "4b", 0, 0.5, 0.2453], ["Ge", "2a", 0, 0, 0.3758], ["P", "2a", 0, 0, 0.6254]], "relaxed_in": "r²SCAN", "before_relaxation": {"source": "a calculated one from the Open Quantum Materials Database", "space_group": "I4mm", "cell": {"a": 3.935, "c": 11.042}, "sites": [["La", "2a", 0, 0, 0], ["Mn", "4b", 0, 0.5, 0.2372], ["Ge", "2a", 0, 0, 0.3649], ["P", "2a", 0, 0, 0.6306]]}}, "values": {"formation_energy_eV_per_atom": -0.823, "energy_above_hull_meV_per_atom": 36, "cohesive_energy_eV_per_atom": 4.35, "band_gap_eV": 0.0, "states_at_fermi_level_per_eV_per_atom": 0.39, "unenhanced_sommerfeld_coefficient_mJ_per_K2_per_mol_of_atoms": 0.93, "density_g_per_cm3": 6.25, "volume_Å3_per_atom": 18.72, "magnetic_order": "antiferromagnetic", "kind_of_order_is_decided_in_this_method": true, "net_moment_μB_per_formula_unit": 0.0, "dimensions_of_bonding": 3, "is_polar": true, "nearest_neighbours_Å": {"Mn–P": 2.45, "Mn–Ge": 2.51, "La–Ge": 3.21}, "neighbours": {"La": "4 Ge at 3.21 Å, 4 P at 3.21 Å and 8 Mn (4 at 3.42 and 4 at 3.51 Å)", "Mn": "2 P at 2.45 Å, 2 Ge at 2.51 Å, 4 Mn at 2.89 Å and 4 La (2 at 3.42 and 2 at 3.51 Å)", "Ge": "4 Mn at 2.51 Å, 1 P at 2.80 Å and 4 La at 3.21 Å", "P": "4 Mn at 2.45 Å, 1 Ge at 2.80 Å and 4 La at 3.21 Å"}, "lowest_mixture_of_other_formulas": [{"formula": "Mn6Ge2P", "space_group": "P-62m", "share_of_atoms": 0.45, "formation_energy_eV_per_atom": -0.332, "structure_is_by_analogy": true}, {"formula": "LaP", "space_group": "Fm-3m", "share_of_atoms": 0.3, "formation_energy_eV_per_atom": -1.823, "structure_is_from": "the Materials Project"}, {"formula": "LaMn2Ge2", "space_group": "I4/mmm", "share_of_atoms": 0.25, "formation_energy_eV_per_atom": -0.653, "structure_is_from": "the Materials Project"}], "energy_above_that_mixture_meV_per_atom": 36}, "notes_on_the_results": {"notes": ["Through its 4 P, La shares edges with 4 La, and corners with 4 La (La–P–La 128°). That count leaves out Mn and Ge.", "The formation energy is relative to double hcp La, antiferromagnetic δ-Mn (lower in r²SCAN than its usual form), diamond Ge and black P (measured enthalpies usually start from red P or else from white P, which lies higher)."]}, "run_times": {"relaxation_and_ground_state": ["The learned potential PET-OMat, first guess at the structure, which DFT may not use (5 atoms): 7 s on 4 vCPUs (Intel Xeon).", "r²SCAN single point, 21 runs: from 8 s (5 atoms, 512 k-points, light settings) to 24 s (10 atoms, 432 k-points, spin-polarised) on 4 vCPUs (AMD EPYC), summing to 6.0 min.", "r²SCAN single point, 4 runs (spin-polarised, light settings): from 10 s (10 atoms, 256 k-points) to 19 s (20 atoms, 128 k-points) on 16 vCPUs (AMD EPYC), summing to 60 s.", "r²SCAN relaxation, 2 runs (5 atoms, spin-polarised, 6 steps): 23 s (400 k-points) and 30 s (512 k-points) on 4 vCPUs (AMD EPYC).", "r²SCAN relaxation, 3 runs (spin-polarised): from 12 s (5 atoms, 972 k-points, 4 steps) to 17 s (10 atoms, 200 k-points, 7 steps) on 16 vCPUs (AMD EPYC), summing to 45 s.", "r²SCAN single point with band energies (10 atoms, 432 k-points, bands at 115 k-points, spin-polarised): 20 s on 16 vCPUs (AMD EPYC).", "Together these used 61 vCPU-minutes."]}}